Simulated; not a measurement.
{"series": "Core levels after adsorption of InCl3 on Ru(0001)", "what_changes": "how the surface is ended", "about": "These values are gathered from the members' own records, and the series may have further members that aren't given here. A pair of members is compared in the methods that have both. The methods disagree on it if two put it in opposite orders, each by more than any stated margin, and it's otherwise too close to tell if one is within that margin. Signs are counted likewise. A percentage is null where the mean size is within the margin. Agreement between methods doesn't show that they're right.", "quantities": [{"quantity": "In 3d5/2 binding energy from the Fermi level, in eV", "methods_and_checks": ["Plane-wave PAW DFT in VASP 6.6.1, as the difference of total energies with and without a core hole, corrected on a surface for the hole's periodic images. Each functional takes the same structure, which r²SCAN+rVV10 in our DFT code relaxed, mostly from a learned potential's proposal. Each element's binding energies are tied to one measured line, so the functionals' agreement on their size shows little, and it's their changes between members that test them. The runs have a frozen core, and on our test molecules r²SCAN's 2p shifts of Al, Si, P and S were on average 6 to 7% larger than all-electron PySCF's, by up to 0.6 eV, and some metals' were off by as large a share or more. A small shift whose initial- and final-state parts nearly cancel can be off by a larger one. A member with unlike atoms of an element gives the sort that its note names. Unless the quantity names an element, that atom can be of another element from one member to the next, as the one that binds comes first. Outside metals each face has its own zero, its vacuum level, so a change of binding energy between faces includes that of their potentials, and spectra wouldn't show it as it stands. Members can differ in their site and coverage, and their own records have the known errors."], "members": [{"member": "Ru(0001), with a full layer of H in fcc hollows", "note": "3d5/2 of In in InCl3, bonded to 3 Cl, and to Ru of the surface; its sort is unchecked against measurements", "r²SCAN": 444.11, "RPBE": 444.04, "PBEsol": 444.02}, {"member": "Ru(0001), with a quarter layer of O in hcp hollows (2×2)", "note": "3d5/2 of In in InCl3, bonded to 3 Cl, and to 3 Ru of the surface; its own record has a doubt; its sort is unchecked against measurements", "r²SCAN": 444.24, "RPBE": 444.17, "PBEsol": 444.14}], "agreement": {"margin": 0.1, "all methods": {"on_each_member's_sign": {"agree": 2, "disagree": 0}, "on_each_pair's_order": {"agree": 1, "disagree": 0}}, "RPBE against r²SCAN": {"on_each_member's_sign": {"agree": 2, "disagree": 0}, "on_each_pair's_order": {"agree": 1, "disagree": 0}, "mean_difference": -0.07, "mean_absolute_difference_as_percent_of_the_mean_size": 0.0, "mean_absolute_difference_in_changes_between_members_as_percent_of_their_mean_size": 0.0}, "PBEsol against r²SCAN": {"on_each_member's_sign": {"agree": 2, "disagree": 0}, "on_each_pair's_order": {"agree": 1, "disagree": 0}, "mean_difference": -0.095, "mean_absolute_difference_as_percent_of_the_mean_size": 0.0, "mean_absolute_difference_in_changes_between_members_as_percent_of_their_mean_size": 7.7}}}, {"quantity": "shift from free InCl3's In bonded to 3 Cl, in eV", "methods_and_checks": ["Plane-wave PAW DFT in VASP 6.6.1, as the difference of total energies with and without a core hole, corrected on a surface for the hole's periodic images. Each functional takes the same structure, which r²SCAN+rVV10 in our DFT code relaxed, mostly from a learned potential's proposal. Each element's binding energies are tied to one measured line, so the functionals' agreement on their size shows little, and it's their changes between members that test them. The runs have a frozen core, and on our test molecules r²SCAN's 2p shifts of Al, Si, P and S were on average 6 to 7% larger than all-electron PySCF's, by up to 0.6 eV, and some metals' were off by as large a share or more. A small shift whose initial- and final-state parts nearly cancel can be off by a larger one. A member with unlike atoms of an element gives the sort that its note names. Unless the quantity names an element, that atom can be of another element from one member to the next, as the one that binds comes first. Outside metals each face has its own zero, its vacuum level, so a change of binding energy between faces includes that of their potentials, and spectra wouldn't show it as it stands. Members can differ in their site and coverage, and their own records have the known errors."], "members": [{"member": "Ru(0001), with a full layer of H in fcc hollows", "note": "3d5/2 of In in InCl3, bonded to 3 Cl, and to Ru of the surface; counted from free InCl3's In bonded to 3 Cl; its sort is unchecked against measurements", "r²SCAN": -4.18, "RPBE": -4.17, "PBEsol": -4.1}, {"member": "Ru(0001), with a quarter layer of O in hcp hollows (2×2)", "note": "3d5/2 of In in InCl3, bonded to 3 Cl, and to 3 Ru of the surface; counted from free InCl3's In bonded to 3 Cl; its own record has a doubt; its sort is unchecked against measurements", "r²SCAN": -3.85, "RPBE": -3.86, "PBEsol": -3.71}], "agreement": {"margin": 0.1, "all methods": {"on_each_member's_sign": {"agree": 2, "disagree": 0}, "on_each_pair's_order": {"agree": 1, "disagree": 0}}, "RPBE against r²SCAN": {"on_each_member's_sign": {"agree": 2, "disagree": 0}, "on_each_pair's_order": {"agree": 1, "disagree": 0}, "mean_difference": 0.0, "mean_absolute_difference_as_percent_of_the_mean_size": 0.2, "mean_absolute_difference_in_changes_between_members_as_percent_of_their_mean_size": 6.1}, "PBEsol against r²SCAN": {"on_each_member's_sign": {"agree": 2, "disagree": 0}, "on_each_pair's_order": {"agree": 1, "disagree": 0}, "mean_difference": 0.11, "mean_absolute_difference_as_percent_of_the_mean_size": 2.7, "mean_absolute_difference_in_changes_between_members_as_percent_of_their_mean_size": 18.2}}}, {"quantity": "Cl 2p3/2 binding energy from the Fermi level, in eV", "methods_and_checks": ["Plane-wave PAW DFT in VASP 6.6.1, as the difference of total energies with and without a core hole, corrected on a surface for the hole's periodic images. Each functional takes the same structure, which r²SCAN+rVV10 in our DFT code relaxed, mostly from a learned potential's proposal. Each element's binding energies are tied to one measured line, so the functionals' agreement on their size shows little, and it's their changes between members that test them. The runs have a frozen core, and on our test molecules r²SCAN's 2p shifts of Al, Si, P and S were on average 6 to 7% larger than all-electron PySCF's, by up to 0.6 eV, and some metals' were off by as large a share or more. A small shift whose initial- and final-state parts nearly cancel can be off by a larger one. A member with unlike atoms of an element gives the sort that its note names. Unless the quantity names an element, that atom can be of another element from one member to the next, as the one that binds comes first. Outside metals each face has its own zero, its vacuum level, so a change of binding energy between faces includes that of their potentials, and spectra wouldn't show it as it stands. Members can differ in their site and coverage, and their own records have the known errors."], "members": [{"member": "Ru(0001), with a full layer of H in fcc hollows", "note": "2p3/2 of Cl in InCl3, bonded to In; its sort is unchecked against measurements", "r²SCAN": 197.4, "RPBE": 197.44, "PBEsol": 197.45}, {"member": "Ru(0001), with a quarter layer of O in hcp hollows (2×2)", "note": "2p3/2 of Cl in InCl3, bonded to In, and to Ru of the surface; its own record has a doubt; its sort is unchecked against measurements", "r²SCAN": 197.5, "RPBE": 197.59, "PBEsol": 197.62}], "agreement": {"margin": 0.1, "all methods": {"on_each_member's_sign": {"agree": 2, "disagree": 0}, "on_each_pair's_order": {"agree": 0, "disagree": 0, "too_close_to_tell": 1}}, "RPBE against r²SCAN": {"on_each_member's_sign": {"agree": 2, "disagree": 0}, "on_each_pair's_order": {"agree": 0, "disagree": 0, "too_close_to_tell": 1}, "mean_difference": 0.065, "mean_absolute_difference_as_percent_of_the_mean_size": 0.0, "mean_absolute_difference_in_changes_between_members_as_percent_of_their_mean_size": null}, "PBEsol against r²SCAN": {"on_each_member's_sign": {"agree": 2, "disagree": 0}, "on_each_pair's_order": {"agree": 0, "disagree": 0, "too_close_to_tell": 1}, "mean_difference": 0.085, "mean_absolute_difference_as_percent_of_the_mean_size": 0.0, "mean_absolute_difference_in_changes_between_members_as_percent_of_their_mean_size": null}}}, {"quantity": "shift from free InCl3's Cl bonded to In, in eV", "methods_and_checks": ["Plane-wave PAW DFT in VASP 6.6.1, as the difference of total energies with and without a core hole, corrected on a surface for the hole's periodic images. Each functional takes the same structure, which r²SCAN+rVV10 in our DFT code relaxed, mostly from a learned potential's proposal. Each element's binding energies are tied to one measured line, so the functionals' agreement on their size shows little, and it's their changes between members that test them. The runs have a frozen core, and on our test molecules r²SCAN's 2p shifts of Al, Si, P and S were on average 6 to 7% larger than all-electron PySCF's, by up to 0.6 eV, and some metals' were off by as large a share or more. A small shift whose initial- and final-state parts nearly cancel can be off by a larger one. A member with unlike atoms of an element gives the sort that its note names. Unless the quantity names an element, that atom can be of another element from one member to the next, as the one that binds comes first. Outside metals each face has its own zero, its vacuum level, so a change of binding energy between faces includes that of their potentials, and spectra wouldn't show it as it stands. Members can differ in their site and coverage, and their own records have the known errors."], "members": [{"member": "Ru(0001), with a full layer of H in fcc hollows", "note": "2p3/2 of Cl in InCl3, bonded to In; counted from free InCl3's Cl bonded to In; its sort is unchecked against measurements", "r²SCAN": -3.53, "RPBE": -3.56, "PBEsol": -3.48}, {"member": "Ru(0001), with a quarter layer of O in hcp hollows (2×2)", "note": "2p3/2 of Cl in InCl3, bonded to In, and to Ru of the surface; counted from free InCl3's Cl bonded to In; its own record has a doubt; its sort is unchecked against measurements", "r²SCAN": -3.21, "RPBE": -3.22, "PBEsol": -3.03}], "agreement": {"margin": 0.1, "all methods": {"on_each_member's_sign": {"agree": 2, "disagree": 0}, "on_each_pair's_order": {"agree": 1, "disagree": 0}}, "RPBE against r²SCAN": {"on_each_member's_sign": {"agree": 2, "disagree": 0}, "on_each_pair's_order": {"agree": 1, "disagree": 0}, "mean_difference": -0.02, "mean_absolute_difference_as_percent_of_the_mean_size": 0.6, "mean_absolute_difference_in_changes_between_members_as_percent_of_their_mean_size": 6.3}, "PBEsol against r²SCAN": {"on_each_member's_sign": {"agree": 2, "disagree": 0}, "on_each_pair's_order": {"agree": 1, "disagree": 0}, "mean_difference": 0.115, "mean_absolute_difference_as_percent_of_the_mean_size": 3.4, "mean_absolute_difference_in_changes_between_members_as_percent_of_their_mean_size": 40.6}}}, {"quantity": "shift from the substrate's own line, of a surface atom that the species has changed, in eV", "methods_and_checks": ["Plane-wave PAW DFT in VASP 6.6.1, as the difference of total energies with and without a core hole, corrected on a surface for the hole's periodic images. Each functional takes the same structure, which r²SCAN+rVV10 in our DFT code relaxed, mostly from a learned potential's proposal. Each element's binding energies are tied to one measured line, so the functionals' agreement on their size shows little, and it's their changes between members that test them. The runs have a frozen core, and on our test molecules r²SCAN's 2p shifts of Al, Si, P and S were on average 6 to 7% larger than all-electron PySCF's, by up to 0.6 eV, and some metals' were off by as large a share or more. A small shift whose initial- and final-state parts nearly cancel can be off by a larger one. A member with unlike atoms of an element gives the sort that its note names. Unless the quantity names an element, that atom can be of another element from one member to the next, as the one that binds comes first. Outside metals each face has its own zero, its vacuum level, so a change of binding energy between faces includes that of their potentials, and spectra wouldn't show it as it stands. Members can differ in their site and coverage, and their own records have the known errors."], "members": [{"member": "Ru(0001), with a full layer of H in fcc hollows", "note": "3d5/2 of surface Ru bonded to 3 H and 9 Ru, and to In of the species; its sort is unchecked against measurements", "r²SCAN": -0.24, "RPBE": -0.23, "PBEsol": -0.26}, {"member": "Ru(0001), with a quarter layer of O in hcp hollows (2×2)", "note": "3d5/2 of surface Ru bonded to 9 Ru, and to Cl of the species; its own record has a doubt; its sort is unchecked against measurements", "r²SCAN": -0.3, "RPBE": -0.27, "PBEsol": -0.24}], "agreement": {"margin": 0.1, "all methods": {"on_each_member's_sign": {"agree": 2, "disagree": 0}, "on_each_pair's_order": {"agree": 0, "disagree": 0, "too_close_to_tell": 1}}, "RPBE against r²SCAN": {"on_each_member's_sign": {"agree": 2, "disagree": 0}, "on_each_pair's_order": {"agree": 0, "disagree": 0, "too_close_to_tell": 1}, "mean_difference": 0.02, "mean_absolute_difference_as_percent_of_the_mean_size": 7.4, "mean_absolute_difference_in_changes_between_members_as_percent_of_their_mean_size": null}, "PBEsol against r²SCAN": {"on_each_member's_sign": {"agree": 2, "disagree": 0}, "on_each_pair's_order": {"agree": 0, "disagree": 0, "too_close_to_tell": 1}, "mean_difference": 0.02, "mean_absolute_difference_as_percent_of_the_mean_size": 14.8, "mean_absolute_difference_in_changes_between_members_as_percent_of_their_mean_size": null}}}]}